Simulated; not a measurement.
{"formula": "KReH2Br8", "space_group": "P-1", "property": "magnetic ground state among collinear orders", "method": {"name": "r²SCAN+rVV10", "program": "dft", "known_error": "On insulators without a U in our tests, it told rightly whether a magnet has a net moment or is an antiferromagnet in 124 of 135, missed measured ordered moments by 0.4 μB on average, and gave an order to 9 of 22 that really have none. Its competing phases and elements may have used any of our builds. Put on one zero, their energies agreed within 0.13 meV per atom in nine of ten, but about one magnetic run in fifty ended in another state."}, "notes": ["The moments are spins alone, and a site's is that within a sphere whose radius is about 0.4 of its atom's shortest bond. That holds only a third to three quarters of a 4d or 5d ion's spin.", "A label such as Br1 counts that element's sites, in the structure's order.", "The values with spin–orbit coupling rest on a further run, with no atom moved and the spins started along c. All the others leave it out.", "Without a U, the gap in r²SCAN+rVV10 of a compound with moments on an open d shell can be several times too narrow.", "The magnetic orders were compared without spin–orbit coupling, which is strong on Re, and can change which is lowest."], "caution": "Some of these results are doubtful; see the notes after them.", "values": {"magnetic_order": "ferromagnetic", "kind_of_order_is_decided_in_this_method": false, "net_moment_μB_per_formula_unit": 2.0, "magnetisation_T": 0.067, "site_moments_μB": {"Re": 1.38, "Br1": 0.05}, "with_spin_orbit": {"sizes_of_spin_moments_μB": {"Re": 1.33}, "net_spin_moment_μB_per_formula_unit": 1.94}, "without_it_on_the_same_k_points": {"sizes_of_spin_moments_μB": {"Re": 1.38}, "net_spin_moment_μB_per_formula_unit": 2.0}, "list_of_orders": [{"order": "spins opposed in none of the Re–Re pairs at 6.36 Å, none at 6.41 Å and all at 8.98 Å", "energy_meV_per_magnetic_atom": -0.2}, {"order": "parallel spins", "energy_meV_per_magnetic_atom": 0}, {"order": "spins opposed in half of the Re–Re pairs at 6.36 Å, none at 6.41 Å and half at 8.98 Å", "energy_meV_per_magnetic_atom": 11.3}, {"order": "spins opposed in all of the Re–Re pairs at 6.36 Å, none at 6.41 Å and all at 8.98 Å", "energy_meV_per_magnetic_atom": 15.7}]}, "structure": {"cell": {"a": 6.36, "b": 6.414, "c": 8.983, "alpha": 74.97, "beta": 82.19, "gamma": 78.87}, "sites": [["K", "1a", 0, 0, 0], ["Re", "1b", 0, 0, 0.5], ["H", "2i", 0.4354, 0.7275, 0.2732], ["Br", "2i", 0.1342, 0.2336, 0.2492], ["Br", "2i", 0.0999, 0.25, 0.6356], ["Br", "2i", 0.3611, 0.775, 0.525], ["Br", "2i", 0.4883, 0.6999, 0.116]], "relaxed_in": "r²SCAN+rVV10", "starting_structure": "a calculated one from the Alexandria database"}, "ground_state": {"method": "r²SCAN+rVV10", "program": "dft", "energy_above_hull_meV_per_atom": 33}, "notes_on_the_results": {"notes": ["By their coarse meshes of k-points, the list's energies can be several meV off.", "The magnetic order is undecided, since the lowest states are too close to rank with confidence. One of them has opposed spins and no net moment, and the values are for another.", "No state is clearly lower than this one, of those found from 14 collinear starts. The list's distances and energies, per Re, are from rougher runs with fewer k-points, on the structure relaxed from parallel spins. With the full k-points, and relaxed only where that promised a gain, the best other state lies 0.2 meV per Re lower. That is so slight that parallel spins are shown by convention. The list leaves out further states, from +16.1 up."]}}